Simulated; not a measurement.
{"formula": "Ti5MoC6", "space_group": "C2/m", "property": "orbital make-up of the electronic states", "method": {"name": "r²SCAN, with Löwdin's projections of the states", "program": "our DFT code", "known_error": "In our tests on 61 crystals, our DFT code and VASP agreed within 0.05 eV on a centre and 1 point on a share nine times in ten, but another choice of orbitals often changes a share by 10 to 60% of itself, and typically moves a centre by 0.1 eV, or by 0.3 for an early metal's d and 0.7 for a metal's p."}, "notes": ["Our DFT code projects the states on free atoms' orbitals, made orthogonal by Löwdin's method, and our own script averages over energy, so counts and shares are approximate.", "A shell's centre is the mean energy of the middle 80% of its filled states, over all its element's atoms, and its marks are the means around their 10% and 90% points. Its count includes its share of the bonds, so a formally empty shell has one too.", "Energies are from the Fermi level, and states are counted down to −17 eV. A shell may have gaps between its marks, so its centre is a mean and needn't be a level. Weight in a distant band can pull a mark far out, and the centre too.", "Densities of states are of both spins, and are converged to about 5%, except beside narrow peaks and in dips. Those at the Fermi level are averaged over about 0.1 eV, so beside a steep edge they take in its tail.", "The rest of the states lies in shells that aren't named, such as most elements' outer s, or in no orbital, as between the atoms. Most metals' empty p shells aren't projected on, so their neighbours' counts and shares take in part of that weight."], "structure": {"cell": {"a": 5.296, "b": 9.176, "c": 5.296, "beta": 109.46}, "sites": [["Ti", "2a", 0, 0, 0], ["Ti", "4g", 0, 0.3319, 0], ["Ti", "4h", 0, 0.1666, 0.5], ["Mo", "2d", 0, 0.5, 0.5], ["C", "4i", 0.2497, 0, 0.7502], ["C", "8j", 0.2498, 0.167, 0.2507]], "relaxed_in": "r²SCAN", "starting_structure": "a calculated one from the Alexandria database"}, "values": {"filled_shells": {"Ti 3d": {"electrons_per_atom": 2.7, "centre_eV": null, "lower_mark_eV": null, "upper_mark_eV": -1.4}, "Mo 4d": {"electrons_per_atom": 4.8, "centre_eV": null, "lower_mark_eV": null, "upper_mark_eV": -1.3}, "C 2p": {"electrons_per_atom": 3.3, "centre_eV": -3.7, "lower_mark_eV": -5.6, "upper_mark_eV": -1.7}}, "states_at_the_fermi_level_per_eV_per_atom": 0.31, "mean_states_per_eV_per_atom_in_ranges_from_the_fermi_level": {"−1.5 to 0 eV": 0.19, "−0.3 to 0 eV": 0.28, "0 to 0.3 eV": 0.29, "0 to 1.5 eV": 0.38}, "shares_at_the_fermi_level_percent": {"Ti 3d": 45, "C 2p": 27, "Mo 4d": 25, "the rest": 3}, "states_at_the_fermi_level_per_eV_per_atom_of_its_element": {"Ti 3d": 0.34, "Mo 4d": 0.94, "C 2p": 0.17}}, "ground_state": {"method": "r²SCAN", "program": "our DFT code", "energy_above_hull_meV_per_atom": 18, "magnetic_order": "none"}, "notes_on_the_results": {"notes": ["Part of Ti 3d lies far down, among the s bands, which pull its lower mark down to −8.8 eV, and can pull its centre too, which comes out at −3.61 eV, so neither is given as a value.", "Part of Mo 4d lies far down, among the s bands, which pull its lower mark down to −9.7 eV, and can pull its centre too, which comes out at −4.52 eV, so neither is given as a value.", "Within 1.5 eV of the Fermi level the density of states, per eV and atom and averaged over about 0.1 eV, is highest (0.61) at the upper end of that range. Within 1.5 eV of the Fermi level it is lowest (0.13) at −0.90 eV."]}, "run_times": {"this_property": ["Our DFT code, r²SCAN single point with density of states (12 atoms, 448 k-points, 2,925-point k-mesh for the density of states): 37 s on 16 vCPUs (AMD EPYC)."]}}